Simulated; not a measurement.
{"formula": "Ba6PdAs2N", "space_group": "P2_1/c", "property": "Bader charges", "method": {"name": "r²SCAN+rVV10, with Bader's analysis of the density", "program": "our DFT code", "known_error": "In our tests on over 100 crystals, our DFT code's and VASP's mean charges of an element differed by 0.01 e in the median, and by about 0.3 e at most, in perchlorates, where our DFT code's match a calculation with all the electrons."}, "notes": ["Sites are numbered by element in the order of the structure's list, and are given only where an element's atoms differ by 0.05 e or more.", "A Bader charge is not an oxidation state: in a salt it's usually smaller, and in an alloy it also counts how the atoms share the space.", "Our own script averages the atoms' charges, and gives any maximum of the density on a bond between two like atoms of a non-metal or metalloid to those atoms.", "Electrons between the atoms, as in an electride, count as an atom's unless the density has a maximum there."], "caution": "The crystal's structure or ground state is in some doubt; see the notes after the results.", "values": {"mean_charges_e": {"Ba": 1.19, "Pd": -1.52, "As": -1.88, "N": -1.84}, "charges_of_unlike_sites_e": {"Ba1": 1.22, "Ba2": 1.19, "Ba3": 1.15}, "mean_basin_volumes_Å3": {"Ba": 31.5, "Pd": 40.5, "As": 47.0, "N": 20.7}}, "structure": {"cell": {"a": 7.555, "b": 8.401, "c": 13.143, "beta": 124.44}, "sites": [["Ba", "4e", 0.1415, 0.1718, 0.44], ["Ba", "4e", 0.2735, 0.7042, 0.4378], ["Ba", "4e", 0.3952, 0.0486, 0.2683], ["Pd", "2a", 0, 0, 0], ["As", "4e", 0.2093, 0.0915, 0.7499], ["N", "2d", 0.5, 0, 0.5]], "relaxed_in": "r²SCAN+rVV10", "starting_structure": "a calculated one from the Alexandria database"}, "ground_state": {"method": "r²SCAN+rVV10", "program": "our DFT code", "energy_above_hull_meV_per_atom": 71, "magnetic_order": "ferromagnetic"}, "notes_on_the_results": {"notes": ["The remaining notes are on the crystal's structure and ground state.", "DFT often gives a metal weak moments that the real one lacks, so this one's may not be real.", "The ground state's bands, in r²SCAN+rVV10, touch or overlap only slightly, and that functional can close a real gap."]}, "run_times": {"this_property": ["Our DFT code, r²SCAN+rVV10 single point with Bader charges (20 atoms, 140 k-points, spin-polarised): 1.9 min on 16 vCPUs (AMD EPYC)."]}}